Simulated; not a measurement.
{"formula": "CaAu2Zn4", "space_group": "P4_2/mnm", "property": "Mössbauer parameters", "of": {"nucleus": "197Au"}, "method": {"name": "r²SCAN", "program": "dft", "known_error": "Those of linear gold(I) were 11 to 38% too small, and those of square-planar gold(III) up to 1.9 mm/s off, most of all where the measured one is near zero."}, "notes": ["Spin–orbit coupling is left out, which can move the gradients at and beside Au. In our tests it moved some heavy elements' by next to nothing, and Bi's in Bi₂Se₃ by over half.", "The line was fitted to shifts from −1.47 to +2.45 mm/s, so one outside that range may be further off."], "values": {"sites": {"Au": {"isomer_shift_mm_per_s": null, "quadrupole_splitting_mm_per_s": 3.37, "Vzz_1e21_V_per_m2": 31.7, "asymmetry": 0.13, "Vzz_axis": "at right angles to c"}}}, "structure": {"cell": {"a": 7.61, "c": 4.304}, "sites": [["Ca", "2a", 0, 0, 0], ["Au", "4f", 0.2868, 0.2868, 0], ["Zn", "8i", 0.1445, 0.5979, 0]], "relaxed_in": "r²SCAN", "starting_structure": "a calculated one from the Alexandria database"}, "ground_state": {"method": "r²SCAN", "program": "dft", "energy_above_hull_meV_per_atom": 0, "magnetic_order": "none"}, "notes_on_the_results": {"notes": ["The parameters are for atoms at rest. Velocities are for the γ ray of 77.3 keV. The splitting has the sign of eQVzz, for the ground level's tabulated quadrupole moment Q of +547 mb (Stone, IAEA, INDC(NDS)-0833, 2021).", "At Au the isomer shift comes out as +4.85 mm/s.", "By Löwdin's projections in the DFT code, Au's d orbitals hold 9.74 electrons, and dxy + dx²−y² − (dxz + dyz)/2 − dz² is −0.02, with z along the axis of Vzz. These counts move charge from anions to cations, so they compare only between sites with like neighbours, and to about 0.03 electron. A positive imbalance makes Vzz more positive, but uneven p orbitals, which aren't counted, often outweigh it.", "The isomer shift is against a source in Pt, from the density at the nucleus by a straight line that is fitted to the measured shifts of 12 sites. It misses those by nearly a fifth of their range, so the shift isn't given as a value."]}, "run_times": {"this_property": ["r²SCAN single point with electric field gradients (14 atoms, 720 k-points): 57 s on 4 vCPUs (Intel Xeon).", "r²SCAN single point with electric field gradients on a coarser k-mesh as a check (14 atoms, 350 k-points): 33 s on 4 vCPUs (Intel Xeon).", "r²SCAN single point (14 atoms, 350 k-points): 39 s on 4 vCPUs (AMD EPYC).", "Together these used 8.6 vCPU-minutes."]}}